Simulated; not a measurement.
{"formula": "WTeO6", "space_group": "P2_1/c", "property": "spin–orbit splittings at the band edges", "method": {"name": "r²SCAN with spin–orbit coupling", "program": "dft", "known_error": "In our tests on 11 semiconductors with no atom heavier than tellurium, r²SCAN's split-off energies were typically 5% under the measured ones (in Carrier and Wei, arXiv:cond-mat/0403409), while its gaps are usually too narrow, and its spin splittings have had only one test against measurement (Sakano et al., arXiv:1205.3005)."}, "notes": ["The bands, and so the gap, were made self-consistent with spin–orbit coupling, with no atom moved.", "The crystal has an inversion, which with time reversal keeps every level twofold, so no band's spins are split.", "Coordinates of k are in the reciprocal axes of the conventional cell.", "The remaining notes are on the crystal's structure and ground state.", "The gap in r²SCAN is typically 20 to 30% too narrow, by our tests."], "structure": {"cell": {"a": 5.104, "b": 5.261, "c": 8.939, "beta": 124.81}, "sites": [["W", "2a", 0, 0, 0], ["Te", "2d", 0.5, 0, 0.5], ["O", "4e", 0.1543, 0.0154, 0.2499], ["O", "4e", 0.2486, 0.7044, 0.0481], ["O", "4e", 0.347, 0.203, 0.0471]], "relaxed_in": "r²SCAN", "starting_structure": "a calculated one from the Materials Project"}, "values": {"r²SCAN_gap_without_the_coupling_eV": 2.37, "r²SCAN_gap_with_the_coupling_eV": 2.36, "valence_top_at": "Γ", "conduction_bottom_at": "zone-boundary point k = (0.5, 0.5, −0.5)", "valence_spin_splitting_meV": 0, "valence_spin_splitting_coefficient_α_eV_Å": 0, "conduction_spin_splitting_meV": 0, "conduction_spin_splitting_coefficient_α_eV_Å": 0}, "ground_state": {"method": "r²SCAN", "program": "dft", "energy_above_hull_meV_per_atom": 25, "magnetic_order": "none"}, "notes_on_the_results": {"notes": ["Without the coupling, neither edge is a threefold level that lies clear of the other bands, so no split-off energy is given."]}, "run_times": {"this_property": ["r²SCAN+SOC single point with band energies (16 atoms, 60 k-points, with a search for the band edges over many further k-points): 15 s on 16 vCPUs (AMD EPYC)."]}}